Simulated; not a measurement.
{"formula": "Pt12ZnGa3", "space_group": "P4/mmm", "property": "relaxed structure and formation energy", "method": {"name": "r²SCAN", "program": "our DFT code", "known_error": "On alloys and other crystals with few anions or none in our tests, it missed measured formation enthalpies by 0.05 eV per atom and volumes by 1.5% on average. Its competing phases and elements may have used any of our builds. Put on one zero, their energies agreed within 0.13 meV per atom in nine of ten, but about one magnetic run in fifty ended in another state."}, "notes": ["A learned potential took the relaxation's first steps, and DFT finished it. No distortion of lower symmetry was looked for, except any that an order of spins or orbitals brings, so the crystal may be unstable against one.", "The values with spin–orbit coupling rest on a further run, with no atom moved. All the others leave it out. In our tests on six compounds, our DFT code and VASP differed by 0.01 eV per atom on average in the coupling's effect on the formation energy.", "The hull is built from a list of measured and predicted phases of these elements, in the same method. Most of those were relaxed by a learned potential and then loosely by DFT, which in a few left the potential's cell as it was.", "In our tests the cohesive energies of 22 transition metals missed by 0.4 eV per atom on average, and a compound carries its elements' errors in proportion.", "The states at the Fermi level are averaged over about 0.1 eV.", "A label such as Pt1 counts that element's sites, in the structure's order.", "The formation energy is relative to fcc Pt, hcp Zn and α-Ga.", "Our list of phases has no other structure of this formula, so none was compared."], "values": {"formation_energy_eV_per_atom": -0.431, "energy_above_hull_meV_per_atom": 19, "cohesive_energy_eV_per_atom": 5.32, "band_gap_eV": 0.0, "states_at_fermi_level_per_eV_per_atom": 0.75, "unenhanced_sommerfeld_coefficient_mJ_per_K2_per_mol_of_atoms": 1.77, "density_g_per_cm3": 18.23, "volume_Å3_per_atom": 14.89, "magnetic_order": "none", "formation_energy_with_spin_orbit_eV_per_atom": -0.403, "band_gap_with_spin_orbit_eV": 0.0, "states_at_fermi_level_with_spin_orbit_per_eV_per_atom": 0.74, "dimensions_of_bonding": 3, "is_polar": false, "nearest_neighbours_Å": {"Pt–Ga": 2.74, "Pt–Pt": 2.76, "Pt–Zn": 2.76}, "neighbours": {"Pt1": "8 Pt at 2.76 Å and 4 Zn at 2.76 Å [cuboctahedron]", "Pt2, Pt3 and Pt5": "4 Ga at 2.76 to 2.78 Å and 8 Pt at 2.76 Å [cuboctahedron]", "Pt4": "2 Ga at 2.74 Å, 8 Pt at 2.76 Å and 2 Zn at 2.76 Å [cuboctahedron]", "Zn": "12 Pt at 2.76 Å [cuboctahedron]", "Ga1 and Ga2": "12 Pt at 2.74 to 2.78 Å [cuboctahedron]"}, "shortest_distances_of_other_pairs_Å": {"Zn–Ga": 3.88, "Zn–Zn": 3.91, "Ga–Ga": 3.91}, "lowest_mixture_of_other_formulas": [{"formula": "Pt3Ga", "space_group": "P4/mbm", "share_of_atoms": 0.75, "formation_energy_eV_per_atom": -0.48, "structure_is_from": "the Materials Project"}, {"formula": "Pt3Zn", "space_group": "Pm-3m", "share_of_atoms": 0.25, "formation_energy_eV_per_atom": -0.364, "structure_is_from": "the Materials Project"}], "energy_above_that_mixture_meV_per_atom": 19}, "structure": {"cell": {"a": 3.905, "c": 15.619}, "sites": [["Pt", "1a", 0, 0, 0], ["Pt", "1b", 0, 0, 0.5], ["Pt", "2g", 0, 0, 0.2502], ["Pt", "4i", 0, 0.5, 0.1248], ["Pt", "4i", 0, 0.5, 0.3748], ["Zn", "1c", 0.5, 0.5, 0], ["Ga", "1d", 0.5, 0.5, 0.5], ["Ga", "2h", 0.5, 0.5, 0.2484]], "relaxed_in": "r²SCAN", "before_relaxation": {"source": "a calculated one from the Alexandria database", "space_group": "P4/mmm", "cell": {"a": 3.943, "c": 15.75}, "sites": [["Pt", "1a", 0, 0, 0], ["Pt", "1b", 0, 0, 0.5], ["Pt", "2g", 0, 0, 0.2502], ["Pt", "4i", 0, 0.5, 0.1249], ["Pt", "4i", 0, 0.5, 0.3748], ["Zn", "1c", 0.5, 0.5, 0], ["Ga", "1d", 0.5, 0.5, 0.5], ["Ga", "2h", 0.5, 0.5, 0.2483]]}}, "notes_on_the_results": {"notes": ["The relaxed crystal is itself among the listed phases, one from Alexandria.", "No lower state came from starting with parallel or opposed spins."]}, "run_times": {"relaxation_and_ground_state": ["The learned potential PET-MAD, first guess at the structure, which DFT may not use (16 atoms): 13 s on 4 vCPUs (AMD EPYC).", "Our DFT code, r²SCAN single point, 2 runs (16 atoms): 22 s (243 k-points, light settings) and 31 s (32 k-points, spin-polarised) on 4 vCPUs (Intel Xeon).", "Our DFT code, r²SCAN single point, 13 runs (16 atoms): from 7 s to 27 s (both of those: 243 k-points, spin-polarised, light settings) on 16 vCPUs, summing to 3.4 min.", "Our DFT code, r²SCAN relaxation (16 atoms, 196 k-points, 4 steps): 8 s on 16 vCPUs (AMD EPYC).", "Our DFT code, r²SCAN single point with band energies (16 atoms, 196 k-points, bands at 111 k-points): 19 s on 16 vCPUs (AMD EPYC).", "Our DFT code, r²SCAN single point with density of states (16 atoms, 98 k-points, 784-point k-mesh for the density of states): 10 s on 16 vCPUs (AMD EPYC).", "Our DFT code, r²SCAN+SOC single point with density of states (16 atoms, 98 k-points, 784-point k-mesh for the density of states): 79 s on 16 vCPUs (Intel Xeon).", "Together these used 90 vCPU-minutes."]}}